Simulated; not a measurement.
{"formula": "VNi2PdPt", "space_group": "P2_1/m", "property": "relaxed structure and formation energy", "method": {"name": "r²SCAN", "program": "dft", "known_error": "On alloys and other crystals with few anions or none in our tests, it missed measured formation enthalpies by 0.05 eV per atom and volumes by 1.5% on average. Its competing phases and elements may have used any of our builds. Put on one zero, their energies agreed within 0.13 meV per atom in nine of ten, but about one magnetic run in fifty ended in another state."}, "notes": ["A learned potential took the relaxation's first steps, and DFT finished it. No distortion of lower symmetry was looked for, except any that an order of spins or orbitals brings, so the crystal may be unstable against one.", "The values with spin–orbit coupling rest on a further run, with no atom moved. All the others leave it out.", "The hull is built from a list of measured and predicted phases of these elements, in the same method. Most of those were relaxed by a learned potential and then loosely by DFT, which in a few left the potential's cell as it was.", "In our tests the cohesive energies of 22 transition metals missed by 0.4 eV per atom on average, and a compound carries its elements' errors in proportion.", "The states at the Fermi level are averaged over about 0.1 eV.", "A label such as Ni1 counts that element's sites, in the structure's order.", "Our list of phases has no other structure of this formula, so none was compared."], "structure": {"cell": {"a": 5.885, "b": 3.68, "c": 5.933, "beta": 91.26}, "sites": [["V", "2e", 0.0625, 0.25, 0.3233], ["Ni", "2e", 0.6614, 0.25, 0.5596], ["Ni", "2e", 0.8623, 0.25, 0.9468], ["Pd", "2e", 0.4427, 0.25, 0.157], ["Pt", "2e", 0.2321, 0.25, 0.7255]], "relaxed_in": "r²SCAN", "before_relaxation": {"source": "a calculated one from the Alexandria database", "space_group": "P2_1/m", "cell": {"a": 5.947, "b": 3.719, "c": 5.993, "beta": 91.19}, "sites": [["V", "2e", 0.062, 0.25, 0.3253], ["Ni", "2e", 0.6624, 0.25, 0.5588], ["Ni", "2e", 0.8618, 0.25, 0.9464], ["Pd", "2e", 0.443, 0.25, 0.1572], ["Pt", "2e", 0.232, 0.25, 0.7268]]}}, "values": {"formation_energy_eV_per_atom": -0.238, "energy_above_hull_meV_per_atom": 79, "cohesive_energy_eV_per_atom": 4.99, "band_gap_eV": 0.0, "states_at_fermi_level_per_eV_per_atom": 0.71, "unenhanced_sommerfeld_coefficient_mJ_per_K2_per_mol_of_atoms": 1.67, "density_g_per_cm3": 12.15, "volume_Å3_per_atom": 12.84, "magnetic_order": "none", "formation_energy_with_spin_orbit_eV_per_atom": -0.238, "band_gap_with_spin_orbit_eV": 0.0, "states_at_fermi_level_with_spin_orbit_per_eV_per_atom": 0.72, "dimensions_of_bonding": 3, "is_polar": false, "nearest_neighbours_Å": {"V–Pd": 2.47, "V–Ni": 2.49, "V–Pt": 2.54}, "neighbours": {"V": "1 Pd at 2.47 Å, 6 Ni at 2.49 to 2.77 Å, 3 Pt (2 at 2.54 and 1 at 2.57 Å) and 2 V at 2.90 Å [cuboctahedron]", "Ni1": "3 V (2 at 2.54 and 1 at 2.77 Å), 3 Ni (1 at 2.56 and 2 at 2.73 Å), 3 Pd (2 at 2.58 and 1 at 2.69 Å) and 3 Pt (2 at 2.59 and 1 at 2.73 Å) [cuboctahedron]", "Ni2": "3 V (2 at 2.49 and 1 at 2.50 Å), 3 Ni (2 at 2.52 and 1 at 2.56 Å), 3 Pt (1 at 2.57 and 2 at 2.74 Å) and 3 Pd (2 at 2.63 and 1 at 2.79 Å) [cuboctahedron]", "Pd": "1 V at 2.47 Å, 6 Ni at 2.58 to 2.79 Å, 2 Pd at 2.71 Å and 3 Pt (2 at 2.73 and 1 at 2.82 Å) [cuboctahedron]", "Pt": "3 V (2 at 2.54 and 1 at 2.57 Å), 6 Ni at 2.57 to 2.74 Å and 3 Pd (2 at 2.73 and 1 at 2.82 Å) [cuboctahedron]"}, "shortest_distances_of_other_pairs_Å": {"Pt–Pt": 3.68}, "lowest_mixture_of_other_formulas": [{"formula": "VNi2Pt", "space_group": "I-4m2", "share_of_atoms": 0.6, "formation_energy_eV_per_atom": -0.38, "structure_is_from": "Alexandria"}, {"formula": "VPd8", "space_group": "I4/mmm", "share_of_atoms": 0.225, "formation_energy_eV_per_atom": -0.173, "structure_is_by_analogy": true}, {"formula": "VNiPt2", "space_group": "Pmmn", "share_of_atoms": 0.1, "formation_energy_eV_per_atom": -0.498, "structure_is_from": "Alexandria"}, {"formula": "Ni", "share_of_atoms": 0.075}], "energy_above_that_mixture_meV_per_atom": 79}, "notes_on_the_results": {"notes": ["The formation energy is relative to bcc V, ferromagnetic fcc Ni, fcc Pd (ferromagnetic in r²SCAN, unlike the real metal; the moments lower that metal by about 10 meV per Pd atom) and fcc Pt.", "No lower state came from starting with parallel or opposed spins. The first, coarse run had moments, which died in the relaxation."]}, "run_times": {"relaxation_and_ground_state": ["The learned potential PET-OMat, first guess at the structure, which DFT may not use (10 atoms): 6 s on 4 vCPUs (Intel Xeon).", "r²SCAN single point, 4 runs (10 atoms): from 14 s (240 k-points, light settings) to 42 s (72 k-points, spin-polarised) on 4 vCPUs (Intel Xeon), summing to 90 s.", "r²SCAN single point, 9 runs: from 11 s (10 atoms, 240 k-points, spin-polarised, light settings) to 40 s (20 atoms, 120 k-points, spin-polarised, light settings) on 16 vCPUs, summing to 3.4 min.", "r²SCAN relaxation, 2 runs (10 atoms, 294 k-points, spin-polarised, 6 steps): 39 to 43 s each on 16 vCPUs (Intel Xeon).", "r²SCAN single point with band energies (10 atoms, 350 k-points, bands at 430 k-points): 18 s on 16 vCPUs (Intel Xeon).", "r²SCAN single point with density of states (10 atoms, 160 k-points, 1,280-point k-mesh for the density of states): 8 s on 16 vCPUs (Intel Xeon).", "r²SCAN+SOC single point with density of states (10 atoms, 160 k-points, 1,280-point k-mesh for the density of states): 48 s on 16 vCPUs (Intel Xeon).", "Together these used 1.7 vCPU-hours."]}}